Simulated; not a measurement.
{"material": "amorphous SiO₂/largely crystalline HfO₂ with an oxide layer of 75% Ba and 25% Rb", "family": "dipole layers between amorphous silica and largely crystalline hafnia", "design": {"dopant": "Ba", "codopant": "Rb", "share": 25}, "added_cations_1e14_per_cm2": {"Ba": 5.44, "Rb": 1.81}, "method": "Learned potentials made this structure. NEP89 quenched the two films, and PET-MAD relaxed them, and then, with every mass set to 25 u, melted the middle of the stack at 5000 K, held it at 3200 K for 4.5 ps, cooled it to 1400 K in 9 ps and then to 100 K, and relaxed it. r²SCAN at 500 eV (PAW, Γ point, dipole correction) then relaxed it for up to 12 steps, towards 0.12 eV/Å. Atoms tagged 0 stayed where the potentials put them, and those tagged 2 moved as one body. The undoped stacks' and crystalline oxides' values were calculated beforehand in the DFT code, with the same PAW files. A threshold shift is the vacuum step of a blank, which is the same stack with a layer of HfO₂, less this stack's.", "check_against_measurements": "This method missed its check: for six elements, differences between mean shifts were 0.32 V off, where 0.25 was allowed and predicting no change gives 0.44. That supports a large change's direction, and not its size. The other quantities are unchecked. No measured shift was compared for Ba. No measured shift was compared for Rb.", "limits": "There is no silicon channel, gate metal or fixed charge, and the layer was put at the interface by hand. The potentials have no explicit long-range electrostatics. PET-MAD's energies favour large dipoles more than r²SCAN's do, so it probably exaggerates differences between layers. The slab's free faces can set its gap. The melt's height is fixed by an assumed volume for each oxide, which the added thickness mostly repeats.", "note": "This is one small glass. Its step scatters from glass to glass by 0.6 to 1.2 V, depending on the layer, so only the mean of many is a prediction. A state's shares are as the DFT code divides it among the atoms, and another division would give other shares.", "zero_of_the_shifts": "The blank only adds HfO₂ to HfO₂, which should shift nothing, yet its vacuum step lies 0.26 ± 0.05 V from that of the stack with no layer, for an unknown cause. So the zero of these shifts is unsure by about that much, and those from the blank were mostly more negative than the measured ones.", "threshold_shift_of_all_cells_V": {"mean": -1.419, "standard_error": 0.091, "cells": 123, "mean_from_the_stack_with_no_layer": -1.155}, "r2SCAN": {"vacuum_step_hafnia_less_silica_eV": 1.479, "slab_gap_eV": 3.68, "highest_filled_state_shares": {"Si": 0.0, "O": 0.96, "Hf": 0.04, "Ba": 0.0, "Rb": 0.0}, "lowest_empty_state_shares": {"Si": 0.13, "O": 0.58, "Hf": 0.01, "Ba": 0.22, "Rb": 0.06}, "threshold_shift_V": -1.875, "largest_force_left_eV_per_angstrom": 0.098, "dopants": {"Ba": {"effective_coordination_number": 5.64, "oxygen_bond_angstrom": 2.698, "share_of_its_oxygens_on_Si": 0.67, "share_of_its_oxygens_on_Hf": 0.4}, "Rb": {"effective_coordination_number": 5.53, "oxygen_bond_angstrom": 2.882, "share_of_its_oxygens_on_Si": 0.33, "share_of_its_oxygens_on_Hf": 0.75}}, "Si_O_Si_bridges": 44, "oxygens_on_one_Si": 9, "O_O_bonds": 0}, "structure_from_the_learned_potentials": {"cell_angstrom": [10.5, 10.5, 31.0], "elements": "Si O O Si Si Si Si O O Si Si O Si O O O O O O Si O O Si O O O O Si O Si O Si O O O O O O Si O O O Si O Si O Si Si O Si O Si Si O O Si O O O O O O O Si O Si O O O O O O O O O O Hf O O O O O O Hf Hf O Hf Hf Hf Hf O Hf O O Hf Hf Hf O O O O O O Hf Hf O O O O O O O Hf O O Hf O O O O O Hf O Hf O O O O O O O Hf O Hf O Hf Hf O O O Hf O Hf Hf O O Ba O Rb O Ba O O Rb Ba Ba O Ba Ba", "tags": "111001111100101010001101100110101000101010111000011100101001101101110101111211211211111112111211211121221121112122111221211122121221121121112211111111111111111", "positions_angstrom": [[0.755, 2.737, 14.824], [4.521, 4.319, 11.039], [6.706, 8.349, 11.895], [3.596, 3.694, 6.804], [5.059, 10.08, 8.623], [8.503, 4.79, 11.97], [1.422, 7.089, 11.982], [9.811, 9.768, 12.454], [0.955, 4.253, 14.22], [2.239, 0.493, 13.516], [6.963, 6.134, 8.391], [6.933, 4.547, 8.681], [10.13, 9.269, 10.976], [4.485, 0.013, 5.413], [6.806, 4.951, 12.342], [4.47, 0.942, 7.927], [3.612, 1.241, 14.104], [0.477, 1.61, 8.07], [4.698, 9.013, 7.476], [1.615, 8.083, 7.262], [4.5, 5.559, 13.386], [10.316, 5.866, 9.47], [4.222, 6.594, 6.756], [10.177, 4.336, 11.543], [8.059, 3.468, 10.948], [10.227, 4.294, 7.413], [6.672, 10.283, 8.79], [3.731, 0.602, 11.037], [5.369, 3.015, 13.303], [5.058, 1.201, 6.41], [8.931, 4.898, 13.608], [3.952, 9.093, 6.012], [10.26, 0.054, 9.953], [4.401, 7.62, 5.476], [2.312, 8.982, 6.053], [0.42, 6.954, 7.19], [2.72, 7.707, 12.624], [8.428, 6.353, 7.688], [4.372, 3.204, 9.844], [5.656, 6.439, 7.499], [2.474, 0.166, 11.922], [4.059, 3.789, 8.351], [5.113, 1.44, 13.536], [3.388, 1.983, 10.28], [7.248, 3.26, 9.594], [4.502, 2.638, 5.959], [7.608, 0.792, 7.891], [0.862, 3.185, 7.888], [8.03, 2.126, 8.762], [7.722, 7.584, 10.952], [2.072, 9.72, 14.433], [0.664, 4.83, 10.389], [9.959, 5.845, 7.929], [2.048, 3.235, 6.787], [0.785, 8.15, 10.925], [10.395, 0.1, 8.324], [6.783, 7.064, 9.678], [1.39, 3.783, 9.314], [3.802, 5.15, 6.155], [4.251, 9.892, 10.017], [5.016, 0.772, 12.019], [8.996, 0.065, 7.462], [0.427, 6.681, 13.232], [5.297, 4.469, 12.57], [0.916, 9.347, 8.063], [10.351, 5.444, 14.174], [5.84, 2.497, 9.864], [8.762, 8.653, 10.306], [6.688, 1.162, 6.575], [1.823, 5.762, 11.087], [2.917, 7.122, 7.671], [8.607, 6.329, 11.409], [3.754, 10.34, 21.582], [1.474, 3.596, 20.905], [7.03, 6.481, 19.891], [6.76, 0.269, 25.587], [8.296, 4.445, 19.63], [9.433, 8.017, 18.445], [8.689, 6.045, 23.947], [8.649, 5.449, 17.957], [6.463, 1.364, 20.516], [9.954, 4.005, 23.206], [1.363, 6.462, 19.282], [8.401, 1.017, 19.776], [10.467, 6.246, 17.741], [4.602, 8.088, 19.756], [2.613, 0.988, 20.0], [5.161, 6.568, 21.058], [0.194, 2.446, 22.114], [5.287, 5.845, 24.456], [9.561, 5.405, 20.8], [5.598, 2.235, 22.641], [4.473, 0.426, 19.134], [3.6, 9.437, 24.415], [5.476, 9.874, 20.636], [10.315, 5.905, 22.598], [7.626, 7.623, 23.241], [4.067, 2.423, 21.318], [8.713, 2.753, 18.489], [7.128, 9.631, 19.344], [6.672, 4.847, 25.43], [0.624, 4.238, 17.998], [0.392, 7.546, 23.711], [5.52, 9.888, 24.396], [2.998, 7.77, 18.396], [6.602, 8.401, 21.602], [7.433, 2.712, 23.497], [6.312, 6.041, 22.686], [6.347, 3.995, 19.797], [3.895, 7.419, 22.344], [2.011, 2.508, 23.332], [2.134, 9.582, 19.188], [2.764, 0.58, 23.159], [6.085, 7.916, 24.567], [0.86, 1.274, 18.969], [8.201, 8.05, 20.051], [3.742, 5.151, 20.669], [6.405, 0.301, 22.779], [4.645, 4.132, 23.433], [9.21, 7.716, 21.814], [3.533, 6.577, 24.959], [2.923, 4.088, 22.344], [3.407, 5.799, 17.87], [0.262, 9.675, 18.347], [8.568, 9.303, 23.858], [9.912, 0.837, 23.302], [10.274, 6.169, 15.63], [8.924, 2.432, 25.536], [4.087, 8.45, 16.896], [1.86, 5.671, 22.924], [4.48, 1.323, 23.983], [10.399, 2.17, 17.413], [9.763, 2.518, 15.451], [8.202, 0.961, 24.417], [1.193, 8.016, 17.203], [10.201, 9.432, 22.634], [8.326, 4.088, 24.632], [9.557, 9.964, 20.561], [1.355, 0.797, 21.548], [9.075, 2.506, 20.95], [2.483, 7.704, 23.714], [1.478, 9.635, 23.463], [5.225, 2.484, 19.172], [2.296, 4.62, 19.137], [1.658, 2.56, 16.144], [1.086, 1.628, 13.662], [6.575, 10.348, 16.836], [9.0, 0.386, 17.941], [7.328, 3.569, 15.524], [3.219, 2.735, 18.832], [3.027, 6.882, 15.005], [0.569, 0.151, 16.675], [6.311, 0.767, 14.313], [6.051, 6.244, 17.354], [3.136, 0.552, 16.654], [10.275, 8.998, 14.862], [5.811, 2.086, 17.379], [7.605, 0.367, 11.767], [4.466, 7.132, 11.051]]}, "structure_after_r2SCAN": {"cell_angstrom": [10.5, 10.5, 31.0], "elements": "Si O O Si Si Si Si O O Si Si O Si O O O O O O Si O O Si O O O O Si O Si O Si O O O O O O Si O O O Si O Si O Si Si O Si O Si Si O O Si O O O O O O O Si O Si O O O O O O O O O O Hf O O O O O O Hf Hf O Hf Hf Hf Hf O Hf O O Hf Hf Hf O O O O O O Hf Hf O O O O O O O Hf O O Hf O O O O O Hf O Hf O O O O O O O Hf O Hf O Hf Hf O O O Hf O Hf Hf O O Ba O Rb O Ba O O Rb Ba Ba O Ba Ba", "tags": "111001111100101010001101100110101000101010111000011100101001101101110101111211211211111112111211211121221121112122111221211122121221121121112211111111111111111", "positions_angstrom": [[0.503, 2.6, 14.822], [4.386, 4.24, 11.065], [6.8, 8.391, 11.925], [3.596, 3.694, 6.804], [5.059, 10.08, 8.623], [8.382, 4.746, 11.915], [1.323, 6.992, 12.116], [9.706, 9.761, 12.424], [0.713, 4.17, 14.337], [2.069, 0.526, 13.449], [6.963, 6.134, 8.391], [6.933, 4.547, 8.681], [10.108, 9.238, 10.976], [4.485, 0.013, 5.413], [6.645, 5.0, 12.17], [4.47, 0.942, 7.927], [3.469, 1.246, 14.047], [0.477, 1.61, 8.07], [4.698, 9.013, 7.476], [1.615, 8.083, 7.262], [4.437, 5.338, 13.501], [10.325, 5.868, 9.467], [4.222, 6.594, 6.756], [10.065, 4.274, 11.474], [7.942, 3.387, 10.975], [10.227, 4.294, 7.413], [6.672, 10.283, 8.79], [3.661, 0.544, 11.007], [5.445, 2.872, 13.218], [5.058, 1.201, 6.41], [8.719, 4.709, 13.548], [3.952, 9.093, 6.012], [10.272, 0.024, 9.951], [4.401, 7.62, 5.476], [2.312, 8.982, 6.053], [0.42, 6.954, 7.19], [2.593, 7.501, 12.892], [8.428, 6.353, 7.688], [4.307, 3.166, 9.839], [5.656, 6.439, 7.499], [2.382, 0.135, 11.872], [4.059, 3.789, 8.351], [4.997, 1.334, 13.522], [3.34, 1.92, 10.23], [7.192, 3.237, 9.575], [4.502, 2.638, 5.959], [7.608, 0.792, 7.891], [0.862, 3.185, 7.888], [8.03, 2.126, 8.762], [7.733, 7.587, 10.924], [1.805, 9.786, 14.367], [0.621, 4.801, 10.402], [9.959, 5.845, 7.929], [2.048, 3.235, 6.787], [0.782, 8.128, 11.07], [10.395, 0.1, 8.324], [6.745, 7.058, 9.688], [1.39, 3.783, 9.314], [3.802, 5.15, 6.155], [4.2, 9.852, 9.979], [4.938, 0.666, 12.0], [8.996, 0.065, 7.462], [0.219, 6.535, 13.266], [5.224, 4.346, 12.553], [0.916, 9.347, 8.063], [10.076, 5.319, 14.199], [5.786, 2.481, 9.827], [8.812, 8.571, 10.225], [6.688, 1.162, 6.575], [1.743, 5.701, 11.177], [2.917, 7.122, 7.671], [8.557, 6.292, 11.397], [3.288, 10.06, 21.593], [1.028, 3.261, 20.882], [6.611, 6.202, 19.902], [6.262, -0.032, 25.592], [7.874, 4.169, 19.602], [9.003, 7.749, 18.491], [8.192, 5.744, 23.951], [8.23, 5.182, 17.924], [6.022, 1.102, 20.513], [9.456, 3.704, 23.21], [0.955, 6.217, 19.274], [7.95, 0.752, 19.73], [10.034, 6.019, 17.758], [4.15, 7.818, 19.753], [2.156, 0.762, 20.026], [4.684, 6.303, 21.07], [-0.301, 2.14, 22.128], [4.789, 5.544, 24.461], [9.148, 5.11, 20.77], [5.092, 1.953, 22.672], [3.999, 0.169, 19.169], [3.102, 9.135, 24.419], [5.018, 9.628, 20.66], [9.818, 5.607, 22.617], [7.128, 7.322, 23.245], [3.592, 2.134, 21.316], [8.335, 2.49, 18.426], [6.66, 9.376, 19.326], [6.174, 4.545, 25.435], [0.222, 3.999, 17.951], [-0.106, 7.245, 23.715], [5.022, 9.586, 24.401], [2.564, 7.524, 18.426], [6.121, 8.115, 21.595], [6.936, 2.41, 23.502], [5.813, 5.743, 22.678], [5.922, 3.716, 19.664], [3.399, 7.13, 22.334], [1.514, 2.207, 23.336], [1.692, 9.326, 19.19], [2.266, 0.279, 23.164], [5.587, 7.615, 24.571], [0.4, 1.025, 18.977], [7.733, 7.806, 20.068], [3.284, 4.863, 20.688], [5.907, -0.0, 22.784], [4.148, 3.831, 23.438], [8.72, 7.415, 21.823], [3.035, 6.276, 24.963], [2.428, 3.789, 22.352], [2.984, 5.525, 17.861], [-0.161, 9.418, 18.344], [8.07, 9.001, 23.863], [9.414, 0.536, 23.306], [9.858, 6.024, 15.63], [8.426, 2.131, 25.541], [3.632, 8.134, 16.88], [1.362, 5.37, 22.929], [3.982, 1.022, 23.988], [10.043, 1.922, 17.395], [9.491, 2.299, 15.348], [7.704, 0.66, 24.422], [0.746, 7.787, 17.21], [9.706, 9.128, 22.654], [7.828, 3.787, 24.636], [9.062, 9.701, 20.572], [0.876, 0.503, 21.548], [8.607, 2.234, 20.912], [1.985, 7.403, 23.719], [0.98, 9.334, 23.467], [4.794, 2.178, 19.142], [1.868, 4.351, 19.151], [1.366, 2.328, 16.14], [0.945, 1.696, 13.522], [6.253, 9.993, 16.795], [8.585, 0.097, 17.895], [7.06, 3.369, 15.748], [2.795, 2.487, 18.803], [2.731, 6.252, 15.191], [0.211, -0.069, 16.679], [6.147, 0.601, 14.322], [5.652, 6.057, 17.415], [2.809, 0.277, 16.64], [10.091, 8.846, 14.838], [5.425, 1.709, 17.376], [7.654, 0.556, 11.932], [4.542, 7.194, 11.458]]}, "run_times": ["melt and quench of 2 cells with the learned potential PET-MAD, 64 runs (159 atoms): 1,761 to 6,635 s each on 4 vCPUs (AMD EPYC, Intel Xeon).", "r²SCAN relaxation, 123 runs (159 atoms): 126 to 4,817 s each on 16 vCPUs (AMD EPYC, Intel Xeon).", "HSE06 single point, 4 runs (159 atoms): 655 to 1,001 s each on 16 vCPUs (Intel Xeon)."]}